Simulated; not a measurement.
{"formula": "NaPb2BiBr8", "space_group": "P2/m", "property": "effective masses", "method": {"name": "r²SCAN+rVV10 without spin–orbit coupling or phonons, as the bare bands' conductivity masses, averaged over each edge's carriers at 300 K", "program": "The DFT code and BoltzTraP2 26.3.1", "known_error": "Without spin–orbit coupling, masses in compounds of Tl, Pb, Bi, Po or At can be far off, and in our tests on two lead chalcogenides were about four times the measured ones or more."}, "notes": ["A carrier's mass is the harmonic mean over directions.", "The distance to the next band is the least at one k-point, among the states within 0.1 eV of the edge.", "Spin–orbit coupling on its heavy atoms can change the masses markedly.", "Coordinates of k are in the reciprocal axes of the conventional cell.", "The remaining notes are on the crystal's structure and ground state.", "Without spin–orbit coupling, the gap in r²SCAN+rVV10 of a compound of Pb, Bi or Po can be far wider than the real one, as it is in PbTe and Bi₂Te₃.", "With spin–orbit coupling a gap in r²SCAN+rVV10 is usually too narrow, so it needn't be nearer the real one than the gap without."], "caution": "Some of these results are doubtful; see the notes after them.", "values": {"electron_mass_mₑ": 1.1, "electron_masses_by_direction_mₑ": {"at 18° from [10−1]": 0.63, "at 21° from [101]": 0.92, "along b": 6.1}, "electron_density_of_states_mass_mₑ": 3.7, "effective_density_of_conduction_states_at_300_K_per_cm3": 1.8e+20, "conduction_bottom_at": "zone-boundary point k = (0.5, 0, 0)", "distance_to_the_next_conduction_band_eV": 0.0, "hole_mass_mₑ": 0.99, "hole_masses_by_direction_mₑ": {"at 21° from c": 0.7, "along b": 0.89, "at 21° from the normal to the bc plane": 2.1}, "hole_density_of_states_mass_mₑ": 1.1, "effective_density_of_valence_states_at_300_K_per_cm3": 2.8e+19, "valence_top_at": "zone-boundary point k = (0, 0.5, 0)", "distance_to_the_next_valence_band_eV": 0.33}, "structure": {"cell": {"a": 6.696, "b": 8.734, "c": 7.057, "beta": 90.4}, "sites": [["Na", "1a", 0, 0, 0], ["Pb", "2l", 0.5, 0.2427, 0.5], ["Bi", "1b", 0, 0.5, 0], ["Br", "2m", 0.2481, 0, 0.6552], ["Br", "2n", 0.2292, 0.5, 0.6583], ["Br", "4o", 0.2458, 0.2565, 0.1428]], "relaxed_in": "r²SCAN+rVV10", "starting_structure": "a calculated one from the Alexandria database"}, "ground_state": {"method": "r²SCAN+rVV10", "program": "dft", "energy_above_hull_meV_per_atom": 37, "magnetic_order": "none"}, "notes_on_the_results": {"notes": ["HSE06 puts the conduction bottom at zone-boundary point k = (0, 0, 0.5), so the electrons' masses may differ from these."]}, "run_times": {"this_property": ["r²SCAN+rVV10 single point with band energies, 6 runs (12 atoms, 24 k-points): from 9 s (bands at 40 k-points) to 27 s (bands at 258 k-points) on 16 vCPUs (Intel Xeon), summing to 2.0 min.", "r²SCAN+rVV10 single point with band energies (12 atoms, 24 k-points, bands at 1 k-point): 8 s on 4 vCPUs (Intel Xeon).", "BoltzTraP2, band interpolation and Boltzmann transport (12 atoms, 5 bands, 801 irreducible k-points): 20 s on 4 vCPUs (AMD EPYC).", "Together these used 34 vCPU-minutes."]}}